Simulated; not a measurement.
{"formula": "Cu2O", "space_group": "Pn-3m", "property": "a dopant's or impurity's charge states, levels and formation energy", "of": {"defect": "Hf on Cu's site"}, "series": ["Guests on Cu's site in Cu2O (Pn-3m)", "Hf on Cu's site in different crystals"], "results": {"r²SCAN": {"method": {"name": "r²SCAN supercell at one k-point, searched from several starting structures in PBEsol, corrected for its size, and set against HSE06's band edges, with the energies of the states that are stable or nearly so from a larger supercell of 120 atoms", "program": "VASP 6.6.1 for the supercells and the alignment of the band edges, and our DFT code for the host's permittivities, gap in HSE06 and competing phases, with our own scripts for the search, the relaxations and the size correction", "known_error": "As it's run here, against 33 measured levels of 4d and 5d metals on a site (21 in Si or Ge), this method was 0.18 eV off on average, or 14% of the gap (35% at worst), and mostly too high, where guessing mid-gap is 26% off. Any that it didn't find in the gap (5) count as at its edge. That passed our mark. The tests of the method as it's run here weren't blind: the calculation, and our rules for which values count, were refined after results on those cases had been seen, though nothing was fitted to them. Formation energies were checked only for 8 interstitial 3d metals in Si, and were 0.43 eV (16%) from measured ones on average, and mostly too low.", "formation_energies": "They are VASP's, all raised by 0.40 eV, which is our DFT code's difference from it on single points at a charge of +1, each with its own elements. That is because VASP's PAW files here are lighter. The codes' difference can change with the guest's valence and bonds, so at another charge most of that shift may not apply."}, "values": {"host_band_gap_in_HSE06_eV": 2.03, "stable_charges": [3, 1], "further_charges_may_be_stable": true, "transition_levels": [{"charges": "+3/+1", "above_valence_band_eV": 0.62, "below_conduction_band_eV": 1.42}], "formation_energy_with_fermi_level_at_valence_band_top_eV": {"+3": 3.99, "+1": 5.22}, "formation_energy_with_fermi_level_in_mid_gap_eV": 6.24, "growth_for_these_energies": {"favours_the_defect": "most", "chemical_potentials_from_elements_at_0_K_eV": {"Hf": -8.27, "Cu": 0.0}, "in_equilibrium_with": ["the phases into which the crystal would decompose, in its place", "elemental Cu", "solid CuO from the Materials Project", "solid HfO₂ from the Materials Project"]}}, "bader_charges": {"method": "Bader's partition of r²SCAN's density in our DFT code, on VASP's structures and spins, in units of e. They are usually much smaller than formal charges.", "by_the_cell's_charge": {"+3": {"guest": 2.44, "atom_that_it_replaces": 0.57, "nearest_neighbours": [{"element": "O", "count": 4, "mean_charge": -1.22, "in_the_perfect_crystal": -1.15}]}, "+1": {"guest": 2.41, "atom_that_it_replaces": 0.57, "nearest_neighbours": [{"element": "O", "count": 4, "mean_charge": -1.21, "in_the_perfect_crystal": -1.15}]}}}, "second_code": {"method": "Our DFT code repeated the stable states in r²SCAN as single points on VASP's structures and spins, with its own PAW files and its own energies of the elements. It then searched each for a lower electronic state, with the spin free and the atoms held. The structures, the band edges, any change in a larger supercell and any hydrogen-like estimate are taken from the first calculation, so those aren't checked.", "levels_above_valence_band": {"(+3/+1)": {"VASP_eV": 0.62, "dft_eV": 0.65, "difference_as_percent_of_the_gap": 1.8}}, "formation_energy_from_the_elements_in_mid_gap": {"dft_eV": -2.03, "difference_as_percent": 16.4}, "search_by_charge": {"+3": "It found no state more than 0.05 eV lower.", "+1": "It found no state more than 0.05 eV lower."}}}, "HSE06": {"method": {"name": "HSE06 supercell at one k-point, with the atoms relaxed from where r²SCAN left them after a search in PBEsol, and corrected for its size, with r²SCAN's changes of energy in a larger supercell of 120 atoms", "program": "Our DFT code, after the semilocal runs in VASP 6.6.1, with our own scripts for the search, the relaxations and the size correction", "known_error": "As it's run here, against 33 measured levels of 4d and 5d metals on a site (21 in Si or Ge), this method was 0.12 eV off on average, or 10% of the gap (32% at worst), and mostly too high, where guessing mid-gap is 26% off. Any that it didn't find in the gap (6) count as at its edge. That passed our mark. The tests of the method as it's run here weren't blind: the calculation, and our rules for which values count, were refined after results on those cases had been seen, though nothing was fitted to them."}, "values": {"host_band_gap_eV": 2.03, "stable_charges": null, "transition_levels": [{"charges": "+3/+1", "above_valence_band_eV": 0.62, "below_conduction_band_eV": 1.41}, {"charges": "+1/0", "above_valence_band_eV": null, "below_conduction_band_eV": null}]}}, "DD-RSH-CAM": {"method": {"name": "DD-RSH-CAM supercell at one k-point, with the atoms relaxed from where r²SCAN left them after a search in PBEsol, and corrected for its size, with r²SCAN's changes of energy in a larger supercell of 120 atoms", "program": "Our DFT code, after the semilocal runs in VASP 6.6.1, with our own scripts for the search, the relaxations and the size correction", "known_error": "As it's run here, against 31 measured levels of 4d and 5d metals on a site (21 in Si or Ge), this method was 0.17 eV off on average, or 13% of the gap (32% at worst), and mostly too high, where guessing mid-gap is 25% off. Any that it didn't find in the gap (6) count as at its edge. That passed our mark. It gave no value for 2 more. The tests of the method as it's run here weren't blind: the calculation, and our rules for which values count, were refined after results on those cases had been seen, though nothing was fitted to them."}, "values": {"host_band_gap_eV": 2.34, "stable_charges": null, "transition_levels": [{"charges": "+2/0", "above_valence_band_eV": null, "below_conduction_band_eV": null}]}}}, "formation_energy_from_the_elements_in_mid_gap": {"about": "The guest comes from its element at 0 K, and any atom that it replaces returns to its own, so no compound limits their chemical potentials. The Fermi level is in the middle of HSE06's gap, and each method has its own lowest charge there. The elements have r²SCAN's structures and magnetic orders in each method, but for weak moments and moves worth under 0.05 eV, and any change that r²SCAN found in a larger supercell is added in each. Unless it's noted otherwise, the r²SCAN and rev-vdW-DF2 values are VASP's, shifted by our DFT code's difference from it on single points in r²SCAN. The HSE06 value comes from the same code and supercells as its levels, with no dispersion forces. The rev-vdW-DF2 value comes from single points in VASP on r²SCAN's structures and spins, at each charge within 0.5 eV of the lowest in r²SCAN. HSE06's and rev-vdW-DF2's formation energies haven't been checked against measurements. The shift of VASP's values is 0.40 eV upwards.", "r²SCAN": {"program": "VASP, shifted towards our DFT code", "charge": 1, "energy_eV": -2.03}, "HSE06": {"no_value": "It isn't settled in this method."}, "rev-vdW-DF2": {"program": "VASP, shifted towards our DFT code", "charge": 1, "energy_eV": -2.01}, "agreement": {"on_the_sign": "they agree", "spread_eV": 0.02, "spread_as_percent_of_the_mean_size": 1}}, "explaining_quantities": {"about": "These are for the first supercell, and the charges that came out stable, except those whose energy is only an estimate. Each functional relaxes from the last one's structure, and stops once it's predicted to gain under 8 meV more (16 in r²SCAN, after its first step), so distances may be a few hundredths of an Å off its own minimum, or still the last one's. One k-point can split bonds that should be equal, by as much as 6% for a soft centre in a narrow gap, and so a splitting of that size doesn't show a real distortion. A guest's move off its site may be false too. Orbitals are Kohn–Sham ones at the supercell's one k-point, which misses the band edges, and count from that functional's own valence-band top with no correction for the cell's charge, so they aren't transition levels. The nearest atoms needn't all be bonded.", "host_band_edges_on_r²SCAN's_structure_with_the_mean_potentials_aligned": {"r²SCAN": {"valence_band_top_eV": 0.0, "conduction_band_bottom_eV": 0.79}, "HSE06": {"valence_band_top_eV": -0.82, "conduction_band_bottom_eV": 1.21}}, "host_static_permittivity_in_r²SCAN_principal_values": [9.2, 9.2, 9.2], "r²SCAN": {"moments_and_shares": "within VASP's atomic spheres", "nearest_atoms_of_the_replaced_atom_Å": {"O": [1.84, 1.84]}, "by_charge": {"+3": {"nearest_atoms_Å": {"O": [1.97, 1.98, 2.07, 2.07]}, "guest_off_its_site_Å": 1.28, "largest_move_of_a_host_atom_Å": 1.09, "the_cell's_moment_μB": 0, "highest_filled_orbital": {"eV": -0.22, "percent_on_the_guest": 0}, "lowest_empty_orbital": {"eV": 0.61, "percent_on_the_guest": 4}}, "+1": {"nearest_atoms_Å": {"O": [1.98, 2.01, 2.05, 2.1]}, "guest_off_its_site_Å": 1.65, "largest_move_of_a_host_atom_Å": 1.38, "the_cell's_moment_μB": 0, "highest_filled_orbital": {"eV": 0.23, "percent_on_the_guest": 3}, "lowest_empty_orbital": {"eV": 1.07, "percent_on_the_guest": 3}}}}, "HSE06": {"moments_and_shares": "Hirshfeld's and Voronoi's, in our DFT code", "nearest_atoms_of_the_replaced_atom_Å": {"O": [1.84, 1.84]}, "by_charge": {"+3": {"is_settled": false, "nearest_atoms_Å": {"O": [1.99, 1.99, 2.08, 2.08]}, "guest_off_its_site_Å": 1.28, "largest_move_of_a_host_atom_Å": 1.07, "the_cell's_moment_μB": 0, "highest_filled_orbital": {"eV": -0.18, "percent_on_the_guest": 0}, "lowest_empty_orbital": {"eV": 1.7, "percent_on_the_guest": 6}}, "+1": {"is_settled": false, "nearest_atoms_Å": {"O": [1.97, 2.01, 2.07, 2.12]}, "guest_off_its_site_Å": 1.62, "largest_move_of_a_host_atom_Å": 1.35, "the_cell's_moment_μB": 0, "highest_filled_orbital": {"eV": 0.57, "percent_on_the_guest": 5}, "lowest_empty_orbital": {"eV": 2.25, "percent_on_the_guest": 3}}}}, "DD-RSH-CAM": {"moments_and_shares": "Hirshfeld's and Voronoi's, in our DFT code", "nearest_atoms_of_the_replaced_atom_Å": {"O": [1.84, 1.84]}, "by_charge": {"+2": {"is_settled": false, "nearest_atoms_Å": {"O": [1.97, 1.99, 2.02, 2.03]}, "guest_off_its_site_Å": 1.24, "largest_move_of_a_host_atom_Å": 0.99, "the_cell's_moment_μB": 1, "moment_on_the_guest_μB": 0.03, "highest_filled_orbital": {"eV": 1.5, "percent_on_the_guest": 4}, "lowest_empty_orbital": {"eV": 2.95, "percent_on_the_guest": 6}}}}}, "structure": {"host": {"relaxed_in": "r²SCAN", "relaxed_by": "our DFT code", "origin_choice": 2, "cell": {"a": 4.247}, "sites": [["Cu", "4b", 0, 0, 0], ["O", "2a", 0.25, 0.25, 0.25]], "starting_structure": "a measured one from the Crystallography Open Database"}, "defect_in_r²SCAN": {"supercell_vectors_Å": [[0.0, -4.247, -8.493], [-8.493, 0.0, 4.247], [-4.247, 8.493, 0.0]], "the_16_nearest_atoms_from_the_guest_by_charge_Å": {"+3": [["O", 0.92, 1.74, 0.16], ["O", -0.93, -0.13, -1.74], ["O", -0.93, -0.12, 1.84], ["O", 0.94, -1.84, 0.13], ["Cu", 2.3, 1.0, 1.27], ["Cu", 0.0, -1.99, 1.98], ["Cu", -2.35, 1.0, 1.19], ["Cu", -2.28, -1.29, -1.03], ["Cu", 2.41, -1.17, -0.9], ["Cu", -0.1, 3.03, 1.1], ["Cu", -0.02, -1.21, -2.99], ["Cu", -0.01, -3.22, -0.83], ["Cu", -0.01, 0.83, 3.23], ["Cu", 1.97, 2.91, -0.83], ["Cu", -2.01, 0.87, -2.88], ["Cu", 2.11, 0.92, -3.1]], "+1": [["O", -1.28, 1.45, 0.39], ["O", 1.03, -0.15, 1.72], ["O", -0.68, -1.93, -0.12], ["O", 1.06, -0.32, -1.79], ["Cu", 0.28, 2.08, -1.7], ["Cu", 2.34, 1.11, 1.09], ["Cu", -2.15, -1.44, -1.25], ["Cu", -2.51, 0.6, 1.41], ["Cu", 2.35, -1.52, -1.13], ["Cu", 0.44, 2.98, 0.5], ["Cu", 0.13, 0.79, 3.09], ["Cu", 0.17, -1.31, -3.11], ["Cu", 0.29, -3.29, -1.02], ["Cu", -1.96, 2.77, -0.85], ["O", -2.94, 0.03, -2.1], ["Cu", -1.76, -3.11, 0.83]]}}}, "notes": {"on all the methods": ["Charges from +3 to +1 were calculated, in a supercell of 54 atoms whose images lie 9.5 Å apart. There, at one mean-value k-point, away from Γ, VASP relaxed 49 defect structures with PBEsol, and then, with r²SCAN, the best at each charge that the defect held. A relaxation stops, often at its first step in the second functional, once it is predicted to gain under 4 meV more in the first or 8 meV in the second (16 after its first step), and that gain is counted. One that runs out of steps may have up to 50 meV left. The size correction (after Kumagai and Oba) uses a static permittivity of 9.2. Of the structures in PBEsol, 36 began from random distortions, at charges of +3, +2 and +1, and two of these came to no usable end. Where PBEsol left other forms near the best there, the lowest few were relaxed in r²SCAN too. That stage, with its finds carried to nearby charges, lowered the first supercell's own state by 0.23 eV at +1.", "Only the nearest neighbours are listed, so longer bonds may be left out.", "Every value leaves out spin–orbit coupling, which in r²SCAN narrows the host's gap by 0.09 eV (11%). It is strong in the 5d shell of Hf, so any level or spin that involves that shell is less sure.", "The host was relaxed with its symmetry kept. On a coarser k-mesh that both codes took, VASP's gap with the supercell's PAW files differs from our DFT code's in HSE06 by +0.007 eV (+0.4%), and in DD-RSH-CAM by +0.018 eV (+0.8%).", "DD-RSH-CAM's share of exact exchange comes from the electronic permittivity in r²SCAN, and wasn't made self-consistent. Fitted to the screening in the random-phase approximation on r²SCAN's bands, its inverse range is 1.37 Å⁻¹.", "The search can still miss a lower structure. In 91 settled defects of a random sample, twelve further random starting structures at each charge that they held lowered the least energy at some Fermi level by over 0.1 eV in 11, in r²SCAN's first supercell. The median of those falls was 0.4 eV (17% of the gap), and the largest 1.9 eV. Counting unstable charges too, 27 of 424 states fell by over 0.1 eV. This record's values include no such further random structures.", "At a charge of +1, the stage with random starts replaced the search's earlier state, for a gain of under 0.5 eV. That earlier state didn't go on to any larger supercell or hybrid, where it could be the lower. ", "To scale any error here, 0.1 eV is 4.9% of this crystal's gap in HSE06. The tests and other runs of ours that the methods' notes cite mostly used earlier builds of the programs."], "on r²SCAN": ["Aligned by the mean electrostatic potential, HSE06's valence-band top lies 0.82 eV below r²SCAN's, and its conduction-band bottom 0.42 eV above r²SCAN's, whose gap is 0.79 eV with the supercell's settings. Unless it is said below, a deep level stays put while those edges move, so its depth changes by that edge's shift.", "With r²SCAN, VASP also relaxed the states that are stable or nearly so in a larger supercell, of 120 atoms whose images lie 12.7 Å apart, and corrected them likewise. That changed their energies by +0.09 eV at +3, +0.07 eV at +2 and +0.03 eV at +1. The results include those changes, while the structures and the relaxation that follows a capture are the first cell's. Any other charge takes the change of the nearest one that was repeated. Counting from the valence-band top, the first cell alone gave (+3/+1) at 0.65 eV; (+1/0) shallow, about 0.15 eV from the conduction-band bottom by a hydrogen-like model. Not all of that is settled.", "The level (+3/+1) takes more than one electron at once (negative U), and there the charge +2 lies 0.38 eV higher.", "At a charge of +3, it has 4 O at 1.97 to 2.07 Å, where Cu had 2 O at 1.84 Å, and lies 1.3 Å off the site, and one Cu atom has moved 1.1 Å away from the defect's site. At a charge of +1, it has 4 O at 1.98 to 2.10 Å, where Cu had 2 O at 1.84 Å, and lies 1.6 Å off the site, and one Cu atom has moved 1.4 Å away from the defect's site.", "These energies put the crystal 34 meV per atom above its competing phases of other formulas, so it is taken as level with them, which narrows the chemical potentials' range or fixes them.", "At a charge of +3 the defect can capture an electron from the conduction-band bottom, which frees 1.03 eV. Its luminescence isn't settled, since its level (+3/+2) turns on whether one of its orbitals moves with a band edge, which is in doubt, so these numbers are only for information. The atoms then move, by 1.5 amu^½ Å in mass-weighted distance, and give 0.06 eV to phonons, so the emission peaks at 0.97 eV. They relax too little within the cell for the phonons' energy to be told from noise, but by a classical estimate the band is 0.13 eV wide at half its height at 300 K. As it came, that energy is 39 meV, for a Huang–Rhys factor of 1.6, which is only for information. The two states' parabolas cross 3.8 eV up, which is the classical barrier to capture without light. Any error in HSE06's gap passes into these energies. This capture is at the level (+3/+2), 1.00 eV above the valence-band top and 1.03 eV below the conduction-band bottom. That isn't among the levels above, since the state at a charge of +2 misses being stable by 0.38 eV where it comes nearest. In that state, with one unpaired electron, it has 4 O at 1.98 to 2.07 Å, where Cu had 2 O at 1.84 Å, and lies 1.3 Å off the site, and one Cu atom has moved 1.1 Å away from the defect's site.", "Where Hf has a partly filled d or f shell, its levels are less sure, since r²SCAN misplaces such a shell. No run was made at a negative charge, since the search stops where PBEsol shows no level of the defect's own for more electrons, so such a state isn't ruled out.", "No charge more negative than +1 was calculated. The defect may rearrange again to take more carriers, so which of those are stable isn't known.", "These numbers aren't settled, and are only for information. With the Fermi level at the valence-band top, the formation energy came out at 4.99 eV at a charge of +2 and 7.11 eV at 0. Counted from the valence-band top, the runs put the level (+1/0) at 1.88 eV.", "O₂ is taken as no richer than at 1000 K and 1 bar, and all else is at 0 K.", "The size correction reaches 1.8 eV in the first supercell, so the energy at a charge of +3 is less sure. The level (+3/+1) lies inside r²SCAN's own valence band, and would leave the gap if it moved with that edge to HSE06's.", "The chemical potentials rest on energies at 0 K in r²SCAN, by our DFT code, of the elements, the host and any competing phases, each relaxed within its symmetry and searched for lower magnetic states in small cells. Those phases were picked from lists of known and predicted crystals by earlier calculations and learned potentials' estimates, so one may have been missed. Unmeasured cells that seem to be only the host with a little of the guest weren't counted."], "on HSE06": ["Our DFT code then relaxed the perfect cell and three of the defect's structures in HSE06, on the same lattice. The perfect cell's atoms moved by up to 0.01 Å, which gained 0.01 eV, and the defect's structures were given the same moves beforehand. The valence-band top is the perfect cell's highest level, moved by HSE06's step from its k-point to the true top, and the gap of 2.0 eV is HSE06's by our DFT code.", "The study in r²SCAN has these doubts. No charge more negative than +1 was calculated. The defect may rearrange again to take more carriers, so which of those are stable isn't known. The hybrid started only from its structures, so a level beside a charge of 0 isn't settled here either.", "At each structure's end our DFT code searched for a lower electronic state, with the net spin free. The atoms were held in that search, so it can miss a state that is lower only once they have moved. For the states that count it found none more than 0.03 eV lower.", "With r²SCAN, VASP also relaxed the states that are stable or nearly so in a larger supercell, of 120 atoms whose images lie 12.7 Å apart, and corrected them likewise. That changed their energies by +0.09 eV at +3, +0.07 eV at +2 and +0.03 eV at +1. HSE06 wasn't run in that cell, and its energies at those charges are given the same changes. Any other charge takes the change of the nearest one that was repeated.", "As the Fermi level rises through the gap, the defect's charge seems to go from +3 to +1, then 0. (+3/+1) lies 0.62 eV above the valence-band top and 1.41 eV below the conduction-band bottom. It takes more than one electron at once, but there the charge +2 lies 0.00 eV higher, so near that a negative U isn't shown. (+1/0) is shallow: no supercell had that charge, and a hydrogen-like model with a calculated band mass of 0.92 free-electron masses binds it by roughly 0.15 eV. No negative state was found to be stable in the gap.", "Counting from the valence-band top, the study from r²SCAN's energies, in the same gap, has (+3/+1) at 0.62 eV; (+1/0) shallow, about 0.15 eV from the conduction-band bottom by a hydrogen-like model. Not all of that study's levels are settled.", "At a charge of +3, it has 4 O at 1.99 to 2.08 Å, where Cu had 2 O at 1.84 Å, and lies 1.3 Å off the site, and one Cu atom has moved 1.1 Å away from the defect's site. At a charge of +1, it has 4 O at 1.97 to 2.12 Å, where Cu had 2 O at 1.84 Å, and lies 1.6 Å off the site, and one Cu atom has moved 1.3 Å away from the defect's site.", "The defect's own relaxation in HSE06 gained 0.06 eV at +3, 0.06 eV at +2 and 0.11 eV at +1.", "The following capture's numbers are only for information, and aren't settled, since one of its two states isn't counted as stable. At a charge of +3 the defect can capture an electron from the conduction-band bottom, which frees 1.41 eV. The atoms then move, by 1.4 amu^½ Å in mass-weighted distance, and give 0.06 eV to phonons, so the emission peaks at 1.35 eV. They relax too little within the cell for the phonons' energy to be told from noise, but by a classical estimate the band is 0.14 eV wide at half its height at 300 K. As it came, that energy is 44 meV, for a Huang–Rhys factor of 1.5, which is only for information. The two states' parabolas cross 7.1 eV up, which is the classical barrier to capture without light. Any error in HSE06's gap passes into these energies. This capture is at the level (+3/+2), 0.62 eV above the valence-band top and 1.41 eV below the conduction-band bottom. That isn't among the levels above, since the state at a charge of +2 misses being stable by 0.00 eV where it comes nearest. In that state, with one unpaired electron, it has 4 O at 1.99 to 2.08 Å, where Cu had 2 O at 1.84 Å, and lies 1.3 Å off the site, and one Cu atom has moved 1.1 Å away from the defect's site.", "Where Hf has a partly filled d or f shell, its levels are less sure, since its starting structures and spins come from semilocal functionals, and a hybrid too can misplace such a shell. No run was made at a charge of 0, so a deeper state there isn't ruled out. No run was made at a negative charge, since the search stops where PBEsol shows no level of the defect's own for more electrons, so such a state isn't ruled out."], "on DD-RSH-CAM": ["Our DFT code then relaxed the perfect cell and three of the defect's structures in DD-RSH-CAM, on the same lattice. The perfect cell's atoms moved by up to 0.01 Å, which gained 0.01 eV, and the defect's structures were given the same moves beforehand. The valence-band top is the perfect cell's highest level, moved by DD-RSH-CAM's step from its k-point to the true top, and the gap of 2.3 eV is DD-RSH-CAM's by our DFT code. DD-RSH-CAM's share of exact exchange falls from 100% at short range to 12% at long range, which is the inverse of the crystal's electronic permittivity, and is half way between at 0.3 Å. In our tests DD-RSH-CAM gives Cu₂O its measured gap, but makes those of CuCl, CuBr and CuI 0.5 to 0.8 eV too wide.", "The study in r²SCAN has these doubts. No charge more negative than +1 was calculated. The defect may rearrange again to take more carriers, so which of those are stable isn't known. The hybrid started only from its structures, so a level beside a charge of 0 isn't settled here either.", "A carrier that is widely spread in r²SCAN isn't shown to be localised in the hybrid. Such an electron's level is less sure, and for interstitial 3d metals in Si has come out too shallow. The levels beside a charge of 0 aren't settled.", "At each structure's end our DFT code searched for a lower electronic state, with the net spin held, since that search didn't finish in the perfect cell. The atoms were held in that search, so it can miss a state that is lower only once they have moved. For the states that count it found none more than 0.03 eV lower.", "With r²SCAN, VASP also relaxed the states that are stable or nearly so in a larger supercell, of 120 atoms whose images lie 12.7 Å apart, and corrected them likewise. That changed their energies by +0.09 eV at +3, +0.07 eV at +2 and +0.03 eV at +1. DD-RSH-CAM wasn't run in that cell, and its energies at those charges are given the same changes. Any other charge takes the change of the nearest one that was repeated.", "As the Fermi level rises through the gap, the defect's charge seems to go from +2 to 0. (+2/0) isn't settled, and came out 2.20 eV above the valence-band top and 0.14 eV below the conduction-band bottom. It takes more than one electron at once, but there the charge +1 lies 0.01 eV higher, so near that a negative U isn't shown. No negative state was found to be stable in the gap.", "Counting from the valence-band top, the study from r²SCAN's energies, in HSE06's gap of 2.0 eV, has (+3/+1) at 0.62 eV; (+1/0) shallow, about 0.15 eV from the conduction-band bottom by a hydrogen-like model. That puts (+3/+1) 1.42 eV below HSE06's conduction-band bottom. Not all of that study's levels are settled.", "At a charge of +2, with one unpaired electron, it has 4 O at 1.97 to 2.03 Å, where Cu had 2 O at 1.84 Å, and lies 1.2 Å off the site, and one Cu atom has moved 1.0 Å away from the defect's site. At a charge of +1, it has 4 O at 1.96 to 2.10 Å, where Cu had 2 O at 1.84 Å, and lies 1.5 Å off the site, and one Cu atom has moved 1.3 Å away from the defect's site.", "The defect's own relaxation in DD-RSH-CAM gained 0.13 eV at +3, 0.19 eV at +2 and 0.21 eV at +1.", "Where Hf has a partly filled d or f shell, its levels are less sure, since its starting structures and spins come from semilocal functionals, and a hybrid too can misplace such a shell. No run was made at a charge of 0, so a deeper state there isn't ruled out. No run was made at a negative charge, since the search stops where PBEsol shows no level of the defect's own for more electrons, so such a state isn't ruled out."]}, "run_times": ["HSE06 single point, with a search for lower states, in our DFT code, 2 runs (54 atoms): 329 to 411 s each on 8 vCPUs (AMD EPYC).", "HSE06 relaxation, with a search for lower states, in our DFT code, 4 runs (54 atoms): 165 to 1,027 s each on 8 vCPUs (AMD EPYC, Intel Xeon).", "HSE06 band edges of the host in our DFT code (6 atoms): 7 s on 16 vCPUs (AMD EPYC).", "DD-RSH-CAM single point, with a search for lower states, in our DFT code (54 atoms): 2,139 s on 8 vCPUs (AMD EPYC).", "DD-RSH-CAM relaxation, with a search for lower states, in our DFT code, 5 runs (54 atoms): 234 to 2,034 s each on 8 vCPUs (AMD EPYC, Intel Xeon).", "DD-RSH-CAM band edges of the host in our DFT code (6 atoms): 8 s on 16 vCPUs (AMD EPYC).", "HSE06 single point of a reference in our DFT code, 2 runs (1 to 2 atoms): 38 to 61 s each on 8 vCPUs (AMD EPYC).", "r²SCAN single point, with a search for lower states, in our DFT code, 3 runs (54 atoms): 40 to 105 s each on 8 vCPUs (AMD EPYC, Intel Xeon).", "r²SCAN single point of a reference in our DFT code, 2 runs (1 to 2 atoms): 4 to 7 s each on 8 vCPUs (AMD EPYC)."]}